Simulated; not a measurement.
{"formula": "Ba2Zn2P2O", "space_group": "C2/m", "property": "elastic stiffness", "method": {"name": "r²SCAN, from the stresses under strains of about 1% with the atoms relaxed, at 0 K", "program": "dft", "known_error": "In our tests of r²SCAN on semiconductors and insulators without moments, the bulk modulus was typically 6% from the measured one (167 crystals), and the shear modulus 4%, mostly too high (57)."}, "notes": ["The constants are the independent ones, in Voigt's notation, with x along a and y in the plane of a and b.", "The first three moduli are a polycrystal's, as Hill's means of Reuss's and Voigt's bounds, and they give the sound speeds and the Debye temperature. The hydrostatic bulk modulus is a single crystal's, in the limit of zero pressure. The minimum conductivity is Cahill's estimate of what vibrations alone would carry in the same solid fully disordered, at high temperature, and isn't the crystal's.", "An elastically stable crystal can still have unstable vibrations.", "The remaining notes are on the crystal's structure and ground state.", "The gap of an oxide of Zn, Cd, In or tetravalent Sn in r²SCAN is often half the real one."], "values": {"bulk_modulus_GPa": 61.2, "shear_modulus_GPa": 36.5, "young_modulus_GPa": 91.4, "poisson_ratio": 0.25, "elastically_stable": true, "elastic_constants_GPa": {"C11": 123, "C12": 23.5, "C13": 37.3, "C22": 144, "C23": 41.3, "C33": 87.1, "C44": 34.3, "C55": 38.2, "C66": 33.0, "C15": 0.8, "C25": 10.4, "C35": -1.2, "C46": 5.5}, "density_g_per_cm3": 5.33, "hydrostatic_bulk_modulus_GPa": 60.4, "bulk_modulus_bounds_GPa": [60.4, 62.0], "shear_modulus_bounds_GPa": [35.2, 37.9], "universal_anisotropy_index": 0.4, "bulk_over_shear_modulus": 1.67, "young_moduli_along_x_y_z_GPa": [106, 121, 67.0], "linear_compressibilities_along_x_y_z_per_TPa": [5.15, 4.09, 7.33], "longitudinal_sound_speed_km_per_s": 4.54, "transverse_sound_speed_km_per_s": 2.62, "mean_sound_speed_km_per_s": 2.91, "debye_temperature_K": 311, "minimum_lattice_thermal_conductivity_W_per_m_K": 0.7}, "structure": {"cell": {"a": 12.029, "b": 4.027, "c": 7.359, "beta": 122.38}, "sites": [["Ba", "4i", 0.4535, 0, 0.7087], ["Zn", "4i", 0.1951, 0, 0.0826], ["P", "4i", 0.1927, 0, 0.7348], ["O", "2a", 0, 0, 0]], "relaxed_in": "r²SCAN", "starting_structure": "a calculated one from the Open Quantum Materials Database"}, "ground_state": {"method": "r²SCAN", "program": "dft", "energy_above_hull_meV_per_atom": 15, "magnetic_order": "none"}, "run_times": {"this_property": ["r²SCAN relaxation in a fixed cell for the elastic constants, 6 runs (7 atoms, 135 k-points): from 6 s to 11 s (both of those: 4 steps) on 16 vCPUs (AMD EPYC), summing to 52 s.", "r²SCAN relaxation in a fixed cell for the elastic constants, 3 runs (7 atoms, 135 k-points): from 12 s (3 steps) to 18 s (4 steps) on 4 vCPUs (Intel Xeon), summing to 47 s.", "Together these used 17 vCPU-minutes."]}}